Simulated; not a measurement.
{"formula": "CoW(PO4)2", "space_group": "P2_1/m", "property": "altermagnetism and spin splitting", "method": {"name": "r²SCAN+U (U = 2.3 eV on Co and 3 eV on W)", "program": "dft", "known_error": "Its classing of a given order agreed with a second analysis for all 137 antiferromagnets in our tests, so it is as sure as the calculated order and structure."}, "notes": ["The values leave out spin–orbit coupling.", "The remaining notes are on the crystal's structure and ground state.", "The gap in r²SCAN+U may be too narrow, but a U on Mo or W can also open a gap in a crystal that is really a metal.", "The magnetic orders were compared without spin–orbit coupling, which is strong on W, and can change which is lowest.", "r²SCAN+U can choose the wrong magnetic order, or give one to a crystal that really has none."], "caution": "The crystal's structure or ground state is in some doubt; see the notes after the results.", "values": {"is_altermagnet": false, "largest_spin_moment_within_a_sphere_μB": 2.58}, "structure": {"cell": {"a": 4.842, "b": 5.881, "c": 9.991, "beta": 91.99}, "sites": [["Co", "2e", 0.0782, 0.25, 0.2173], ["W", "2e", 0.4293, 0.25, 0.7203], ["P", "2e", 0.6076, 0.25, 0.4113], ["P", "2e", 0.8722, 0.25, 0.9103], ["O", "2e", 0.1766, 0.25, 0.8807], ["O", "2e", 0.3004, 0.25, 0.3887], ["O", "2e", 0.692, 0.25, 0.5588], ["O", "2e", 0.8283, 0.25, 0.0576], ["O", "4f", 0.2536, 0.5434, 0.6626], ["O", "4f", 0.2855, 0.5514, 0.1668]], "relaxed_in": "r²SCAN+U (U = 2.3 eV on Co and 3 eV on W)", "starting_structure": "a calculated one from the Materials Project"}, "ground_state": {"method": "r²SCAN+U", "program": "dft", "energy_above_hull_meV_per_atom": 56, "magnetic_order": "antiferromagnetic"}, "notes_on_the_results": {"notes": ["In the calculated order, spins are opposed in all of the Co–W pairs at 3.82 Å and in all at 3.90 Å. The real crystal's pattern can be another.", "It isn't an altermagnet, since an inversion takes one spin's atoms to the other's, which makes the two spins' bands the same at every k-point. None of the orders that were searched is one.", "The remaining notes are on the crystal's structure and ground state.", "The lowest calculated mixture of competing phases rests on the fitted energy of W, with which that metal's compounds are usually off by 0.1 eV for each of its atoms, and seldom by over 0.3. Alloys and other metal-rich compounds of W are left out in r²SCAN+U, and one of them might lower the mixture."]}}